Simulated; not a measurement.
{"formula": "BaLaAuSeS2", "space_group": "Cmcm", "property": "Seebeck coefficient against doping and temperature", "of": {"carriers": "holes"}, "method": {"name": "Boltzmann equation at a constant relaxation time, on HSE06's bands with spin–orbit coupling, as our own script fitted them to its levels and r²SCAN's", "program": "The DFT code and BoltzTraP2 26.3.1", "known_error": "In our only tests with gaps over 1 eV in r²SCAN, on three oxides and TiCoSb, whose gaps reach 2.2 eV, it fell short of all 14 measured coefficients, typically by a third. Our checks add no k-points between the lines that a note describes, so a value can occasionally be off by several times what they show, above all where many bands cross near an edge, as in a supercell."}, "notes": ["Each mass is that of one parabolic band with as many holes and the same conductivity or Seebeck coefficient.", "The values without an axis are for grains of all orientations side by side.", "While one sign of carrier conducts, the coefficient depends on how the relaxation time changes with energy, and not on its length. The second set of values has scattering in proportion to the density of states, which in doped crystals missed measurements by more, nearly always falling short, and sometimes had the wrong sign.", "Doping only moves the Fermi level in the static crystal's bands, which is crude at 10²¹ per cm³. Phonon drag and polarons are left out, and whether the crystal can be so doped or so heated isn't calculated.", "The remaining notes are on the crystal's structure and ground state.", "The gap in r²SCAN+rVV10 is typically 20 to 30% too narrow, by our tests."], "values": {"net_doping_per_cm3": [1e+18, 1e+19, 1e+20, 1e+21], "seebeck_coefficient_microvolt_per_K": {"300 K": [499, 306, 154, 59], "600 K": [640, 443, 258, 102], "900 K": [707, 509, 315, 139]}, "seebeck_coefficient_with_scattering_by_density_of_states_microvolt_per_K": {"300 K": [414, 220, 62, 29], "600 K": [533, 336, 155, 45], "900 K": [608, 411, 220, 69]}, "seebeck_coefficient_by_axis_microvolt_per_K": {"a": {"300 K": [487, 294, 141, 58], "600 K": [628, 432, 248, 106], "900 K": [703, 505, 312, 143]}, "b": {"300 K": [483, 290, 124, 65], "600 K": [620, 423, 242, 147], "900 K": [726, 528, 339, 194]}, "c": {"300 K": [529, 337, 184, 59], "600 K": [662, 465, 274, 91], "900 K": [709, 510, 314, 122]}}, "conductivity_over_relaxation_time_1e18_per_ohm_m_s": {"300 K": [0.031, 0.3, 2.6, 19], "600 K": [0.023, 0.23, 2.2, 17], "900 K": [0.018, 0.18, 1.8, 15]}, "conductivity_over_relaxation_time_by_axis_1e18_per_ohm_m_s": {"a": {"300 K": [0.058, 0.56, 4.4, 29], "600 K": [0.038, 0.38, 3.5, 26], "900 K": [0.03, 0.29, 2.8, 23]}, "b": {"300 K": [0.0089, 0.086, 0.67, 2.9], "600 K": [0.0054, 0.053, 0.48, 3.4], "900 K": [0.0043, 0.043, 0.41, 3.6]}, "c": {"300 K": [0.027, 0.26, 2.6, 27], "600 K": [0.025, 0.25, 2.5, 22], "900 K": [0.021, 0.21, 2.1, 17]}}, "fermi_level_below_the_valence_band_top_eV": {"300 K": [-0.08, -0.02, 0.06, 0.2], "600 K": [-0.24, -0.12, 0.01, 0.18], "900 K": [-0.43, -0.25, -0.07, 0.15]}, "conductivity_mass_in_electron_masses": {"300 K": [0.91, 0.93, 1.1, 1.4], "600 K": [1.2, 1.2, 1.3, 1.6], "900 K": [1.5, 1.5, 1.6, 1.9]}, "seebeck_mass_in_electron_masses": {"300 K": [1.0, 1.1, 1.4, 2.0], "600 K": [1.6, 1.6, 1.7, 1.8], "900 K": [1.7, 1.7, 1.8, 1.8]}, "highest_power_factor_over_relaxation_time_1e10_W_per_m_K2_s": {"300 K": 9.0, "600 K": 21, "900 K": 29}, "doping_at_that_power_factor_per_cm3": {"300 K": 5e+20, "600 K": 5e+20, "900 K": 7e+20}, "seebeck_coefficient_at_that_power_factor_microvolt_per_K": {"300 K": 96, "600 K": 147, "900 K": 169}, "with_a_coefficient_of_at_least_100_microvolt_per_K": {"highest_power_factor_over_relaxation_time_1e10_W_per_m_K2_s": {"300 K": 9.0}, "doping_at_that_power_factor_per_cm3": {"300 K": 4e+20}, "seebeck_coefficient_at_that_power_factor_microvolt_per_K": {"300 K": 100}}, "gap_of_these_bands_eV": 2.4}, "structure": {"cell": {"a": 4.231, "b": 13.939, "c": 10.941}, "sites": [["Ba", "4c", 0, 0.2414, 0.25], ["La", "4a", 0, 0, 0], ["Au", "4c", 0, 0.5334, 0.25], ["Se", "4c", 0, 0.9139, 0.25], ["S", "8f", 0, 0.3636, 0.5637]], "relaxed_in": "r²SCAN+rVV10", "starting_structure": "a calculated one from the Open Quantum Materials Database"}, "ground_state": {"method": "r²SCAN+rVV10", "program": "dft", "energy_above_hull_meV_per_atom": 44, "magnetic_order": "none"}, "notes_on_the_results": {"notes": ["The bands are r²SCAN's, corrected by a fit to HSE06's own levels at 36 k-points. Near the edges the fit misses a point that is left out of it by about 7 meV, on average.", "The bands have a gap of 2.40 eV, against a gap of 1.97 eV in r²SCAN with spin–orbit coupling. HSE06 places f bands only roughly, so these results would be unreliable if the narrow f bands of La lay near a band edge, which this calculation doesn't tell.", "Within 0.3 eV of their top, the valence bands have maxima at Γ (one valley), at Γ (one valley, 0.10 eV lower) and at Γ (one valley, 0.27 eV lower).", "The sums count the calculated bands' states within 1.2 eV of the band edges, with BoltzTraP2's limit on the Fermi function's argument (fd._FD_XMAX) set to 60. For the second set, our script finds the mean squared velocity at each energy in bins of 0.005 meV, on up to eight randomly shifted k-meshes.", "BoltzTraP2 interpolated the bands from 373 k-points that symmetry leaves distinct, and misses further points near the edges by about 1 meV. The crystal's lattice planes lie up to 10.9 Å apart, so each k-point near a band edge was put on a line of 12 across the zone, at right angles to those planes. As a check, the sums were repeated with lines of half as many, and with a Fourier series that is smoother from one line to the next, each time with other random shifts. That changes the given tables of Seebeck coefficients and conductivities by 4% or less, with a coefficient's size taken as at least 86 μV/K and at most 500.", "The highest power factor is sought among the dopings of 10¹⁷ to 10²¹ per cm³ that give the coefficient the carriers' own sign, and leave the Fermi level within 0.5 eV of the gap. At 300 K its coefficient is under 100 μV/K in size, so the carriers' own conduction of heat would leave a poor thermoelectric."]}, "run_times": {"this_property": ["r²SCAN single point, 2 runs (12 atoms): 14 s (48 k-points) and 22 s (144 k-points) on 4 vCPUs (AMD EPYC).", "r²SCAN single point with band energies (12 atoms, 48 k-points, bands at 52 k-points): 9 s on 16 vCPUs (AMD EPYC).", "r²SCAN single point with band energies, 2 runs (12 atoms, 48 k-points, bands at 8 k-points): 10 to 19 s each on 4 vCPUs (AMD EPYC).", "r²SCAN+SOC single point with band energies, 6 runs (12 atoms, 48 k-points): from 12 s (bands at 5 k-points) to 1.8 min (bands at 81 k-points) on 16 vCPUs (Intel Xeon), summing to 4.4 min.", "Gaussian-process model of a hybrid's correction to the bands, 3 runs: 1 to 5 s each on 4 vCPUs, summing to 7 s.", "HSE06+SOC single point with band energies, 2 runs (12 atoms, 12 k-points, light settings): 2.0 min (bands at 18 k-points) and 2.9 min (bands at 12 k-points) on 16 vCPUs (Intel Xeon).", "r²SCAN+SOC single point with band energies, 2 runs (12 atoms, 48 k-points): 65 s (bands at 101 k-points) and 1.9 min (bands at 102 k-points) on 16 vCPUs (Intel Xeon).", "BoltzTraP2, band interpolation and Boltzmann transport, 3 runs (12 atoms, 12 bands): from 12 s (373 irreducible k-points) to 16 s (272 irreducible k-points) on 4 vCPUs (AMD EPYC), summing to 41 s.", "BoltzTraP2, band interpolation and search for valleys (12 atoms, 12 bands, 176 irreducible k-points): 3 s on 4 vCPUs (AMD EPYC).", "Together these used 3.4 vCPU-hours."]}}